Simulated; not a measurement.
{"formula": "Ca3C3Se", "space_group": "P-6m2", "property": "relaxed structure and formation energy", "method": {"name": "r²SCAN", "program": "dft", "known_error": "On alloys and other crystals with few anions or none in our tests, it missed measured formation enthalpies by 0.05 eV per atom and volumes by 1.5% on average. Its competing phases and elements may have used any of our builds. Put on one zero, their energies agreed within 0.13 meV per atom in nine of ten, but about one magnetic run in fifty ended in another state."}, "notes": ["A learned potential took the relaxation's first steps, and DFT finished it. No distortion of lower symmetry was looked for, except any that an order of spins or orbitals brings, so the crystal may be unstable against one.", "The hull is built from a list of measured and predicted phases of these elements, in the same method. Most of those were relaxed by a learned potential and then loosely by DFT, which in a few left the potential's cell as it was.", "A label such as Ca1 counts that element's sites, in the structure's order.", "Our list of phases has no other structure of this formula, so none was compared.", "The gap in r²SCAN is typically 20 to 30% too narrow, by our tests."], "values": {"formation_energy_eV_per_atom": -0.769, "energy_above_hull_meV_per_atom": 95, "cohesive_energy_eV_per_atom": 5.29, "band_gap_eV": 1.45, "gap_is_direct": false, "least_direct_gap_eV": 2.23, "density_g_per_cm3": 2.94, "volume_Å3_per_atom": 18.98, "magnetic_order": "none", "dimensions_of_bonding": 3, "is_polar": false, "nearest_neighbours_Å": {"C–C": 1.33, "Ca–C": 2.35, "Ca–Se": 2.96}, "neighbours": {"Ca1": "9 C (3 at 2.35 and 6 at 2.70 Å)", "Ca2": "3 C at 2.79 Å and 3 Se at 2.96 Å [CaC₃Se₃ octahedron, angles 87 to 94°]", "C1": "2 C at 1.33 Å (180° apart) and 3 Ca at 2.35 Å", "C2": "1 C at 1.33 Å and 6 Ca (3 at 2.70 and 3 at 2.79 Å)", "Se": "6 Ca at 2.96 Å"}, "shortest_distances_of_other_pairs_Å": {"Ca–Ca": 3.6}, "lowest_mixture_of_other_formulas": [{"formula": "Ca2C3", "space_group": "C2/m", "share_of_atoms": 0.714, "formation_energy_eV_per_atom": -0.28, "structure_is_from": "our own calculations"}, {"formula": "CaSe", "space_group": "Fm-3m", "share_of_atoms": 0.286, "formation_energy_eV_per_atom": -2.324, "structure_is_from": "the Materials Project"}], "energy_above_that_mixture_meV_per_atom": 95}, "structure": {"cell": {"a": 4.076, "c": 9.236}, "sites": [["Ca", "1a", 0, 0, 0], ["Ca", "2h", "1/3", "2/3", 0.3053], ["C", "1e", "2/3", "1/3", 0], ["C", "2i", "2/3", "1/3", 0.1439], ["Se", "1b", 0, 0, 0.5]], "relaxed_in": "r²SCAN", "before_relaxation": {"source": "a calculated one from the Open Quantum Materials Database", "space_group": "P-6m2", "cell": {"a": 4.086, "c": 9.266}, "sites": [["Ca", "1a", 0, 0, 0], ["Ca", "2h", "1/3", "2/3", 0.3052], ["C", "1e", "2/3", "1/3", 0], ["C", "2i", "2/3", "1/3", 0.1443], ["Se", "1b", 0, 0, 0.5]]}}, "notes_on_the_results": {"notes": ["Through its 9 C, Ca1 shares faces with 6 Ca, edges with 6 Ca, and corners with 6 Ca. Through its 3 C and 3 Se, Ca2 shares a face with 1 Ca, edges with 9 Ca, and corners with 9 Ca (Ca–Se/C–Ca 133 to 177°).", "The formation energy is relative to fcc Ca, graphite and trigonal Se.", "The relaxed crystal is itself among the listed phases, one from OQMD.", "No moments survive from a start with parallel spins.", "The band gap is indirect, from A to M. The least direct gap lies at M."]}, "run_times": {"relaxation_and_ground_state": ["The learned potential PET-MAD, first guess at the structure, which DFT may not use (7 atoms): 8 s on 4 vCPUs (Intel Xeon).", "r²SCAN single point, 2 runs (7 atoms): 9 s (108 k-points, spin-polarised) and 10 s (324 k-points) on 4 vCPUs (AMD EPYC).", "r²SCAN relaxation (7 atoms, 108 k-points, 5 steps): 15 s on 4 vCPUs (AMD EPYC).", "r²SCAN single point with band energies, 3 runs (7 atoms, 108 k-points): from 7 s (bands at 14 k-points) to 12 s (bands at 61 k-points) on 4 vCPUs (AMD EPYC), summing to 27 s.", "Together these used 4.6 vCPU-minutes."]}}